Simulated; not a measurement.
{"formula": "C5H6N4O", "space_group": "P2_1", "property": "Bader charges", "method": {"name": "r²SCAN+rVV10, with Bader's analysis of the density", "program": "our DFT code", "known_error": "In our tests on over 100 crystals, our DFT code's and VASP's mean charges of an element differed by 0.01 e in the median, and by about 0.3 e at most, in perchlorates, where our DFT code's match a calculation with all the electrons."}, "notes": ["Sites are numbered by element in the order of the structure's list, and are given only where an element's atoms differ by 0.05 e or more.", "A Bader charge is not an oxidation state: in a salt it's usually smaller, and in an alloy it also counts how the atoms share the space.", "Our own script averages the atoms' charges, and gives any maximum of the density on a bond between two like atoms of a non-metal or metalloid to those atoms.", "The remaining notes are on the crystal's structure and ground state.", "In a crystal of molecules, the gap in r²SCAN+rVV10 was typically 35 to 45% narrower than by G₀W₀ in our tests."], "structure": {"cell": {"a": 3.581, "b": 10.426, "c": 14.849, "beta": 93.48}, "sites": [["C", "2a", 0.007, 0, 0.3507], ["C", "2a", 0.1042, 0.8212, 0.4367], ["C", "2a", 0.1345, 0.2496, 0.9344], ["C", "2a", 0.1569, 0.1734, 0.011], ["C", "2a", 0.1631, 0.558, 0.7323], ["C", "2a", 0.1877, 0.0731, 0.4194], ["C", "2a", 0.2681, 0.8947, 0.5062], ["C", "2a", 0.391, 0.0901, 0.8534], ["C", "2a", 0.4138, 0.0134, 0.9311], ["C", "2a", 0.4789, 0.5455, 0.2336], ["H", "2a", 0.0191, 0.3461, 0.9357], ["H", "2a", 0.0578, 0.3182, 0.3035], ["H", "2a", 0.0564, 0.2063, 0.0745], ["H", "2a", 0.0775, 0.7179, 0.4434], ["H", "2a", 0.2288, 0.1753, 0.4105], ["H", "2a", 0.2717, 0.3831, 0.7902], ["H", "2a", 0.3183, 0.2028, 0.7001], ["H", "2a", 0.3669, 0.8531, 0.5702], ["H", "2a", 0.4368, 0.5156, 0.8533], ["H", "2a", 0.4792, 0.8051, 0.8046], ["H", "2a", 0.5049, 0.5846, 0.3678], ["H", "2a", 0.4705, 0.4174, 0.0707], ["O", "2a", 0.1929, 0.4006, 0.3165], ["O", "2a", 0.3664, 0.7193, 0.8176], ["N", "2a", 0.0285, 0.3731, 0.6407], ["N", "2a", 0.1914, 0.6827, 0.7349], ["N", "2a", 0.2516, 0.2087, 0.8557], ["N", "2a", 0.299, 0.0544, 0.0093], ["N", "2a", 0.2937, 0.4794, 0.7981], ["N", "2a", 0.3149, 0.0213, 0.497], ["N", "2a", 0.3152, 0.4338, 0.2321], ["N", "2a", 0.4769, 0.1229, 0.6946]], "relaxed_in": "r²SCAN+rVV10", "starting_structure": "a measured one from the Crystallography Open Database"}, "values": {"mean_charges_e": {"C": 0.7, "H": 0.31, "O": -0.8, "N": -1.14}, "charges_of_unlike_sites_e": {"C1": 0.58, "C2": 0.55, "C3": 0.53, "C4": 0.52, "C5": 1.24, "C6": 0.59, "C7": 0.53, "C8": 0.58, "C9": 0.6, "C10": 1.25, "H1": 0.1, "H2": 0.62, "H3": 0.13, "H4": 0.09, "H5": 0.08, "H6": 0.49, "H7": 0.48, "H8": 0.11, "H9": 0.49, "H10": 0.62, "H11": 0.48, "H12": 0.08, "N1": -1.27, "N2": -0.7, "N3": -1.28, "N4": -1.28, "N5": -1.32, "N6": -1.28, "N7": -0.71, "N8": -1.29}, "mean_basin_volumes_Å3": {"C": 8.1, "H": 4.1, "O": 14.2, "N": 14.7}}, "ground_state": {"method": "r²SCAN+rVV10", "program": "our DFT code", "energy_above_hull_meV_per_atom": 293, "magnetic_order": "none"}, "notes_on_the_results": {"notes": ["The remaining notes are on the crystal's structure and ground state.", "Its volume ends 8% smaller than in the measured structure from which it began. The calculation leaves out thermal and zero-point expansion.", "Another structure of this formula, a measured one (COD 2239991) in space group P2_1/c, made of separate C₅H₆ON₄ molecules whose atoms are bonded differently, lies 11 meV per atom below the crystal."]}, "run_times": {"this_property": ["Our DFT code, r²SCAN+rVV10 single point with Bader charges (64 atoms, 72 k-points): 60 s on 16 vCPUs (Intel Xeon)."]}}